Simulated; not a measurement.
{"formula": "Ba2PdCrO6", "space_group": "P-3m1", "property": "refractive index and optical absorption", "method": {"name": "r²SCAN by independent particles, moved to HSE06's gap, without excitons, local fields, phonons or spin–orbit coupling", "program": "dft", "known_error": "We have no test on magnets, and in our tests on 54 other crystals with direct gaps over 1.2 eV, it missed the refractive index measured below the gap by 3% on average."}, "notes": ["HSE06 can hold up moments and open a false gap in a compound that is really a metal, as many with one d electron or a mixed valence are.", "The onsets share the error of HSE06's gap. In our tests on 44 magnetic insulators of 3d metals, HSE06 missed the measured gap, mostly an edge of absorption, by 0.7 eV on average, and was usually too wide.", "The remaining notes are on the crystal's structure and ground state.", "r²SCAN can choose the wrong magnetic order, or give one to a crystal that really has none."], "caution": "Some of these results are doubtful; see the notes after them.", "values": {"refractive_index_at_long_wavelengths": 2.21, "electronic_permittivity": 4.88, "refractive_index_at_589_nm": 2.31, "refractive_index_at_589_nm_by_polarisation": {"across c": 2.16, "along c": 2.58}, "birefringence_at_long_wavelengths": 0.361, "birefringence_at_589_nm": 0.428, "abbe_number": null, "onset_of_direct_absorption_at_1_per_μm_eV": 2.55, "onset_above_band_gap_eV": 0.43, "onset_of_direct_absorption_at_10_per_μm_eV": 3.49, "direct_absorption_at_589_nm_per_μm": 0, "efficiency_of_an_ideal_solar_cell_0.5_μm_thick_by_direct_absorption_percent": 7.4}, "structure": {"cell": {"a": 5.739, "c": 4.968}, "sites": [["Ba", "2d", "1/3", "2/3", 0.2452], ["Pd", "1a", 0, 0, 0], ["Cr", "1b", 0, 0, 0.5], ["O", "6i", 0.1531, 0.8469, 0.7377]], "relaxed_in": "r²SCAN", "starting_structure": "a calculated one from the Alexandria database"}, "ground_state": {"method": "r²SCAN", "program": "dft", "energy_above_hull_meV_per_atom": 160, "magnetic_order": "ferromagnetic", "kind_of_order_is_decided_in_this_method": false}, "notes_on_the_results": {"notes": ["Every transition is moved up by 2.10 eV, which makes the least direct gap 2.55 eV, as in HSE06. The band gap in HSE06 is 2.12 eV, and without phonons nothing is absorbed between the two.", "The transition across r²SCAN's least direct gap, at A, is forbidden or nearly so: its Kane energy 2|p|²/m is under 0.01 eV. The first transition at that point whose mean Kane energy is 1 eV or more lies 2.92 eV higher.", "Some polarisation reaches 1 per μm at 2.55 eV, and at 2.65 eV all of them do, a spread of 0.10 eV. By axis, it is first reached at 2.55 eV across c and 2.65 eV along c.", "Up to 10 eV, the mean ε₂, smoothed by 0.1 eV, has 5 peaks, of which the lowest in energy and the most prominent are 0.51 at 2.8 eV, 1.6 at 4.0 eV, 8.6 at 5.6 eV and 7.4 at 7.3 eV.", "The mean index rises by 0.1715 from 656 to 486 nm, for an Abbe number of 7.6, which doesn't count, since the crystal absorbs at or near those wavelengths.", "Sunlight (AM1.5G) offers 12.0 mA/cm² above the band gap of 2.12 eV, of which a film 500 nm thick on a mirror, with no reflection at its front, absorbs 4.5 by direct transitions. With only the radiative loss of a perfect absorber with that gap, a film's efficiency would be 7.4%. With so indirect a gap a real film also absorbs with a phonon's help, as silicon does, and could be far more efficient. That is as uncertain as the absorption near the edge.", "The shift exceeds the gap that it corrects, so the strength of the absorption near the edge is uncertain. Where that absorption is strong, the index is uncertain too, even at long wavelengths. In a magnet one shift for all transitions is crude, and those within an ion's own shell, which colour many such crystals, are missing.", "The remaining notes are on the crystal's structure and ground state.", "The magnetic order is undecided, since the lowest states are too close to rank with confidence.", "The gap depends on the order: in r²SCAN and on the same k-points, another state, with opposed spins and no net moment, has a gap that is 0.11 eV wider.", "Without a U, the gap in r²SCAN of a compound with moments on an open d shell can be several times too narrow."]}, "run_times": {"this_property": ["HSE06 single point with band energies (10 atoms, 80 k-points, bands at 4 k-points, spin-polarised): 28 s on 16 vCPUs (AMD EPYC).", "r²SCAN single point with independent-particle optics (10 atoms, 384 k-points, 96 bands, k·p interpolation between the k-points, spin-polarised): 85 s on 4 vCPUs (AMD EPYC).", "r²SCAN single point with independent-particle optics (10 atoms, 384 k-points, 1 k-point for the optics, 33 empty bands, spin-polarised): 57 s on 4 vCPUs (AMD EPYC).", "Together these used 17 vCPU-minutes."]}}